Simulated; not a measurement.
{"formula": "EuNi9Ge4", "space_group": "I4/mcm", "property": "relaxed structure and formation energy", "method": {"name": "r²SCAN", "program": "dft", "known_error": "On alloys and other crystals with few anions or none in our tests, it missed measured formation enthalpies by 0.05 eV per atom and volumes by 1.5% on average. Its competing phases and elements may have used any of our builds. Put on one zero, their energies agreed within 0.13 meV per atom in nine of ten, but about one magnetic run in fifty ended in another state."}, "notes": ["A learned potential took the relaxation's first steps, and DFT finished it. No distortion of lower symmetry was looked for, except any that an order of spins or orbitals brings, so the crystal may be unstable against one.", "The hull is built from a list of measured and predicted phases of these elements, in the same method. Most of those were relaxed by a learned potential and then loosely by DFT, which in a few left the potential's cell as it was.", "In our tests the cohesive energies of 22 transition metals missed by 0.4 eV per atom on average, and a compound carries its elements' errors in proportion.", "The states at the Fermi level are averaged over about 0.1 eV.", "A label such as Ni1 counts that element's sites, in the structure's order.", "Our list of phases has no other structure of this formula, so none was compared.", "r²SCAN puts Eu's filled 4f levels too high, which narrows the gap of a compound of divalent Eu or closes it, and its volume can be 5% too small. It also binds trivalent Eu too weakly, by about 0.6 eV for each Eu atom beyond its usual error, in our test against measurement.", "r²SCAN can choose the wrong magnetic order in a metal."], "structure": {"cell": {"a": 7.891, "c": 11.669}, "sites": [["Eu", "4a", 0, 0, 0.25], ["Ni", "4d", 0, 0.5, 0], ["Ni", "16k", 0.0675, 0.2044, 0], ["Ni", "16l", 0.1233, 0.6233, 0.3192], ["Ge", "16l", 0.1741, 0.6741, 0.1221]], "relaxed_in": "r²SCAN", "before_relaxation": {"source": "a calculated one from the Materials Project", "space_group": "I4/mcm", "cell": {"a": 7.989, "c": 11.88}, "sites": [["Eu", "4a", 0, 0, 0.25], ["Ni", "4d", 0, 0.5, 0], ["Ni", "16k", 0.0671, 0.2036, 0], ["Ni", "16l", 0.1242, 0.6242, 0.3185], ["Ge", "16l", 0.1739, 0.6739, 0.1226]]}}, "values": {"formation_energy_eV_per_atom": -0.348, "energy_above_hull_meV_per_atom": 7, "cohesive_energy_eV_per_atom": 4.6, "band_gap_eV": 0.0, "states_at_fermi_level_per_eV_per_atom": 0.83, "unenhanced_sommerfeld_coefficient_mJ_per_K2_per_mol_of_atoms": 1.95, "density_g_per_cm3": 8.87, "volume_Å3_per_atom": 12.98, "magnetic_order": "antiferromagnetic", "kind_of_order_is_decided_in_this_method": true, "net_moment_μB_per_formula_unit": 0.0, "dimensions_of_bonding": 3, "is_polar": false, "nearest_neighbours_Å": {"Ni–Ge": 2.36, "Ni–Ni": 2.39, "Eu–Ni": 3.23}, "neighbours": {"Eu": "16 Ni (8 at 3.23 and 8 at 3.38 Å) and 8 Ge at 3.28 Å", "Ni1": "8 Ni (4 at 2.39 and 4 at 2.52 Å) and 4 Ge at 2.41 Å [icosahedron]", "Ni2": "6 Ni (1 at 2.39, 2 at 2.40 and 3 at 2.55 Å), 4 Ge (2 at 2.50 and 2 at 2.57 Å) and 2 Eu at 3.38 Å", "Ni3": "4 Ge (1 at 2.36, 1 at 2.37 and 2 at 2.48 Å), 6 Ni at 2.52 to 2.75 Å and 2 Eu at 3.23 Å", "Ge": "9 Ni at 2.36 to 2.57 Å, 1 Ge at 2.85 Å and 2 Eu at 3.28 Å"}, "lowest_mixture_of_other_formulas": [{"formula": "Ni3Ge", "space_group": "Pm-3m", "share_of_atoms": 0.571, "formation_energy_eV_per_atom": -0.244, "structure_is_from": "the Materials Project"}, {"formula": "EuNi3Ge2", "space_group": "P6_3/mmc", "share_of_atoms": 0.429, "formation_energy_eV_per_atom": -0.502, "structure_is_by_analogy": true}], "energy_above_that_mixture_meV_per_atom": 7}, "notes_on_the_results": {"notes": ["The formation energy is relative to distorted bcc Eu (antiferromagnetic in r²SCAN), ferromagnetic fcc Ni and diamond Ge.", "The relaxed crystal is itself among the listed phases, one from the Materials Project, and the Materials Project or the COD lists a sample in its space group."]}, "run_times": {"relaxation_and_ground_state": ["The learned potential PET-OMat, first guess at the structure, which DFT may not use (28 atoms): 12 s on 4 vCPUs (AMD EPYC).", "r²SCAN single point (28 atoms, 3×3×3 k-mesh, spin-polarised): 75 s on 4 vCPUs (Intel Xeon).", "r²SCAN single point, 11 runs (spin-polarised): from 12 s (28 atoms, 128 k-points, light settings) to 1.9 min (56 atoms, 64 k-points, light settings) on 16 vCPUs, summing to 7.9 min.", "r²SCAN relaxation, 2 runs (spin-polarised): 37 s (28 atoms, 5×5×5 k-mesh, 5 steps) and 2.0 min (56 atoms, 150 k-points, 4 steps) on 16 vCPUs.", "r²SCAN single point with band energies (56 atoms, 150 k-points, bands at 58 k-points, spin-polarised): 2.6 min on 16 vCPUs (AMD EPYC).", "Together these used 3.6 vCPU-hours."]}}